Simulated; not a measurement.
{"formula": "La4Au2N", "space_group": "I4/mmm", "property": "relaxed structure and formation energy", "method": {"name": "r²SCAN", "program": "our DFT code", "known_error": "On alloys and other crystals with few anions or none in our tests, it missed measured formation enthalpies by 0.05 eV per atom and volumes by 1.5% on average. Its competing phases and elements may have used any of our builds. Put on one zero, their energies agreed within 0.13 meV per atom in nine of ten, but about one magnetic run in fifty ended in another state."}, "notes": ["A learned potential took the relaxation's first steps, and DFT finished it. No distortion of lower symmetry was looked for, except any that an order of spins or orbitals brings, so the crystal may be unstable against one.", "The values with spin–orbit coupling rest on a further run, with no atom moved. All the others leave it out. In our tests on six compounds, our DFT code and VASP differed by 0.01 eV per atom on average in the coupling's effect on the formation energy.", "The hull is built from a list of measured and predicted phases of these elements, in the same method. Most of those were relaxed by a learned potential and then loosely by DFT, which in a few left the potential's cell as it was.", "In our tests the cohesive energies of 22 transition metals missed by 0.4 eV per atom on average, and a compound carries its elements' errors in proportion.", "The states at the Fermi level are averaged over about 0.1 eV.", "A label such as La1 counts that element's sites, in the structure's order.", "The formation energy is relative to double hcp La, fcc Au and N₂ molecules.", "Our list of phases has no other structure of this formula, so none was compared."], "structure": {"cell": {"a": 5.077, "c": 14.956}, "sites": [["La", "4c", 0, 0.5, 0], ["La", "4e", 0, 0, 0.1769], ["Au", "4e", 0, 0, 0.3721], ["N", "2a", 0, 0, 0]], "relaxed_in": "r²SCAN", "before_relaxation": {"source": "a calculated one from the Alexandria database", "space_group": "I4/mmm", "cell": {"a": 5.079, "c": 15.056}, "sites": [["La", "4c", 0, 0.5, 0], ["La", "4e", 0, 0, 0.1752], ["Au", "4e", 0, 0, 0.371], ["N", "2a", 0, 0, 0]]}}, "values": {"formation_energy_eV_per_atom": -0.937, "energy_above_hull_meV_per_atom": 56, "cohesive_energy_eV_per_atom": 4.84, "band_gap_eV": 0.0, "states_at_fermi_level_per_eV_per_atom": 0.79, "unenhanced_sommerfeld_coefficient_mJ_per_K2_per_mol_of_atoms": 1.86, "density_g_per_cm3": 8.3, "volume_Å3_per_atom": 27.54, "magnetic_order": "none", "formation_energy_with_spin_orbit_eV_per_atom": -0.956, "band_gap_with_spin_orbit_eV": 0.0, "states_at_fermi_level_with_spin_orbit_per_eV_per_atom": 0.8, "dimensions_of_bonding": 3, "is_polar": false, "nearest_neighbours_Å": {"La–N": 2.54, "La–Au": 2.92}, "neighbours": {"La1": "2 N at 2.54 Å (180° apart), 4 Au at 3.18 Å and 8 La (4 at 3.59 and 4 at 3.67 Å)", "La2": "1 N at 2.65 Å, 5 Au (1 at 2.92 and 4 at 3.66 Å) and 4 La at 3.67 Å", "Au": "9 La (1 at 2.92, 4 at 3.18 and 4 at 3.66 Å)", "N": "6 La (4 at 2.54 and 2 at 2.65 Å) [NLa₆ octahedron]"}, "shortest_distances_of_other_pairs_Å": {"Au–Au": 3.82}, "lowest_mixture_of_other_formulas": [{"formula": "La3AuN", "space_group": "Pnma", "share_of_atoms": 0.714, "formation_energy_eV_per_atom": -1.03, "structure_is_from": "OQMD"}, {"formula": "LaAu", "space_group": "Cmcm", "share_of_atoms": 0.286, "formation_energy_eV_per_atom": -0.9, "structure_is_from": "the Materials Project"}], "energy_above_that_mixture_meV_per_atom": 56}, "notes_on_the_results": {"notes": ["No lower state came from starting with parallel spins. The first, coarse run had moments, which died in the relaxation."]}, "run_times": {"relaxation_and_ground_state": ["The learned potential PET-MAD, first guess at the structure, which DFT may not use (7 atoms): 10 s on 4 vCPUs (AMD EPYC).", "Our DFT code, r²SCAN single point, 5 runs (7 atoms): from 8 s (200 k-points, light settings) to 17 s (200 k-points, spin-polarised, light settings) on 4 vCPUs, summing to 61 s.", "Our DFT code, r²SCAN relaxation, 2 runs (7 atoms, 243 k-points, spin-polarised): 14 s (5 steps) and 21 s (6 steps) on 16 vCPUs.", "Our DFT code, r²SCAN single point with band energies (7 atoms, 243 k-points, bands at 111 k-points): 21 s on 4 vCPUs (AMD EPYC).", "Our DFT code, r²SCAN single point with density of states (7 atoms, 147 k-points, 1,176-point k-mesh for the density of states): 20 s on 4 vCPUs (AMD EPYC).", "Our DFT code, r²SCAN+SOC single point with density of states (7 atoms, 147 k-points, 1,176-point k-mesh for the density of states): 28 s on 16 vCPUs (AMD EPYC).", "Together these used 24 vCPU-minutes."]}}